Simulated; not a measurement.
{"formula": "FeGe", "space_group": "P6/mmm", "property": "surface energy and work function", "of": {"face": "(1 0 -1 1)", "termination": "half a plane of Fe, with Ge at 0.99 Å beneath it as cut"}, "method": {"name": "r²SCAN on a slab", "program": "dft", "known_error": "In our r²SCAN tests on four faces of Fe and Ni, work functions were 0.25 to 1.0 eV too low, and Fe's mean surface energy matched measurement; other magnets' are untested."}, "notes": ["The slab was started in the crystal's magnetic order, and no other was tried at the face.", "The surface stress is rough: in our test on one face of a metal, it went from 0.8 to 1.9 N/m with the mesh and the thickness.", "The moments are sizes, for each element's outermost atoms, however deep those lie. Each is within a sphere whose radius is about 0.4 of its atom's shortest bond, so a change in that bond at the face changes the value by that alone.", "The cut leaves half of one plane on each side, and a face that ends in a whole plane can have very different values.", "The cut breaks 27.0 Fe–Ge (2.49 to 2.50 Å) and 6.7 Fe–Fe (2.49 Å) bonds per nm², for the two new faces together.", "The slab is bare and stoichiometric. A learned potential (PET-OMat) chose its cut and starting positions, from which r²SCAN relaxed it. A reconstruction may have been missed, and no other thickness was tried.", "The remaining notes are on the crystal's structure and ground state.", "r²SCAN puts the magnetic metals Cr, Fe and Co too low in energy beside many of their compounds, so one that has been made can seem unstable, most of all where that element is among its competing phases.", "r²SCAN can give a metal moments that are too large, or that the real one lacks, and can choose the wrong order."], "caution": "The crystal's structure or ground state is in some doubt; see the notes after the results.", "values": {"surface_energy_J_per_m2": 1.51, "work_function_eV": 4.34, "tensile_surface_stress_averaged_over_directions_N_per_m": 1.2, "outer_atoms_move_out_from_slab_middle_A": {"Fe": -0.18}, "moment_within_spheres_of_topmost_atoms_μB": {"Fe": 2.79}, "their_moment_within_spheres_in_the_crystal_μB": {"Fe": 2.34}}, "structure": {"cell": {"a": 4.986, "c": 4.087}, "sites": [["Fe", "3f", 0.5, 0, 0], ["Ge", "1a", 0, 0, 0], ["Ge", "2d", "1/3", "2/3", 0.5]], "relaxed_in": "r²SCAN", "starting_structure": "a calculated one from the Materials Project", "slab": {"atoms": 48, "thickness_A": 11.9, "surface_cell": {"a": 4.99, "b": 11.89, "gamma": 90.0}}}, "ground_state": {"method": "r²SCAN", "program": "dft", "energy_above_hull_meV_per_atom": 58, "magnetic_order": "antiferromagnetic", "kind_of_order_is_decided_in_this_method": false}, "notes_on_the_results": {"notes": ["Another cut of this face gives 1.54 J/m², as the mean of its two sides.", "The remaining notes are on the crystal's structure and ground state.", "The magnetic order is undecided, since the lowest states are too close to rank with confidence."]}, "run_times": {"this_property": ["The learned potential PET-OMat, first guess at the structure, which DFT may not use (12 atoms): 7 s on 4 vCPUs (AMD EPYC).", "The learned potential PET-OMat, screening and relaxations of candidate slabs, 3 runs (at most 96 atoms): from 54 s (1 face) to 2.1 min (12 faces) on 16 vCPUs, summing to 4.0 min.", "r²SCAN relaxation in a fixed cell, 6 runs (spin-polarised, cell with vacuum): from 31 s (24 atoms, 64 k-points, 4 steps) to 3.6 min (48 atoms, 32 k-points, 4 steps) on 16 vCPUs (AMD EPYC), summing to 11 min.", "r²SCAN single point, 10 runs (spin-polarised): from 12 s (12 atoms, 968 k-points) to 2.8 min (48 atoms, 55 k-points, cell with vacuum) on 16 vCPUs (AMD EPYC), summing to 13 min.", "Together these used 7.5 vCPU-hours.", "These runs were for 6 cuts of its faces together."]}}